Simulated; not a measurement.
{"formula": "Y6BiSe5", "space_group": "C2/m", "property": "optical response and colour of a metal", "method": {"name": "r²SCAN+rVV10", "program": "dft", "known_error": "In our tests on 21 metals, its reflectance near 633 nm missed the measured one by 4 percentage points in the median, but by 19 to 28 in copper, TiN and AuAl₂, and in an earlier test by 38 in VN."}, "notes": ["The spectrum is that of independent particles, without local fields or spin–orbit coupling. The free electrons' damping isn't calculated, but taken as 0.1 eV. The transitions between bands are smeared by 0.1 eV, and their lifetimes, which would smooth peaks and dips, are left out.", "A reflectance is a flat surface's at normal incidence, and the colour is that of its mirror reflection in daylight. They and ε are means over polarisations. The film is free-standing and has that mean ε, and the sunlight is AM1.5G. The sphere is far smaller than the wavelength, and a value for a range is a mean over photon energy. The dip is the lowest clear local minimum from 390 to 750 nm, and its place is only rough.", "The lowest plasmon is taken as the first energy at which ε₁ rises through zero with an ε₂ under 2, or under 5 if that zero is sharp. The strongest peak of energy loss can lie far higher. Over 8 eV ε₁ often grazes zero, so the plasmon can be many eV wide, and another zero could have counted. Its energy hasn't been tested against measurement."], "structure": {"cell": {"a": 7.136, "b": 12.372, "c": 7.174, "beta": 109.49}, "sites": [["Y", "4i", 0.2608, 0, 0.7395], ["Y", "8j", 0.2379, 0.3273, 0.7338], ["Bi", "2a", 0, 0, 0], ["Se", "2d", 0, 0.5, 0.5], ["Se", "4g", 0, 0.332, 0], ["Se", "4h", 0, 0.1603, 0.5]], "relaxed_in": "r²SCAN+rVV10", "starting_structure": "a calculated one from the Alexandria database"}, "values": {"unscreened_plasma_energy_of_free_electrons_eV": 3.77, "least_unscreened_plasma_energy_over_polarisations_eV": 3.34, "polarisation_of_plasmon_and_onset": "in the direction in which the crystal conducts best", "lowest_plasmon_eV": 16.64, "interband_onset_eV": null, "reflectance_percent": {"450 nm": 23, "550 nm": 17, "633 nm": 40, "650 nm": 46}, "permittivity_at_633_nm": {"ε1": -1.7, "ε2": 3.1}, "dip_in_reflectance": {"wavelength_nm": 540, "reflectance_percent": 17}, "interband_ε2": {"0.5 eV": 47, "0.75 eV": 37, "1 eV": 16, "1.25 eV": 7.7, "1.5 eV": 4.9, "2 eV": 2.9, "3 eV": 5.5, "5 eV": 6.7}, "plasmonic_quality_−ε1/ε2_at_633_nm": 0.53, "colour_CIELAB": {"L*": 53, "a*": 23, "b*": -1, "C*": 23}, "sunlight_absorbed_by_an_opaque_piece_percent": 46, "daylight_through_a_10_nm_film_percent": 72, "width_of_hyperbolic_range_eV": 0.0, "absorption_of_a_small_sphere_in_water_um2_per_um3": {"400 to 700 nm": 26, "700 to 1350 nm": 14}, "mean_interband_ε2_from_800_to_2500_nm": 21}, "ground_state": {"method": "r²SCAN+rVV10", "program": "dft", "energy_above_hull_meV_per_atom": 17, "magnetic_order": "none"}, "notes_on_the_results": {"notes": ["The free electrons' plasma energy is 3.77 eV (4.0 perpendicular to the bc plane, 4.0 along b and 3.3 along c). The plasmon is given for light polarised in the direction in which the crystal conducts best. That polarisation's ε₁ first rises through zero at 2.09 eV, but with an ε₂ of 2.7 that is too damped to count as a plasmon. With such a loss a zero counts only if its width is under a fifth of its energy, and this one's width is 0.50 eV. The lowest zero that is sharp, or has little loss, is the plasmon at 16.64 eV.", "Up to 8 eV, the mean ε₂ of the transitions between bands has local peaks of 6.3 at 3.2 eV and 7.8 at 5.8 eV. For light polarised in the direction in which the crystal conducts best, the ε₂ of the transitions between bands is already over 1 at 0.3 eV, the lowest energy that is looked at, so no onset is given. A clear window, in which it stays under 1 just above the plasmon, is looked for only where the plasmon lies under 5 eV.", "At 633 nm, depending on the polarisation, the reflectance runs from 39 to 42%, a contrast of 2 points by the unrounded values.", "Between 0.5 and 5 eV, a small sphere of it in water absorbs with its most prominent peak at 1.84 eV, where its cross-section for each volume is 58 μm² per μm³ and ε is −2.9 + 2.8i for the polarisation that absorbs most. The sphere's plasmon needs ε₁ near −3.5 and a small ε₂.", "From 0.60 eV to 0.69 eV, ε₁ is negative for one polarisation and positive for another, and that is the widest of several such stretches. But to count as hyperbolic it has to be larger in size than ε₂ in both, and no such range is 0.05 eV wide. Within that stretch it comes nearest at 0.64 eV, where ε is −68 + 39i along b and 3.5 + 49i nearly perpendicular to the ab plane."]}, "run_times": {"this_property": ["r²SCAN+rVV10 single point with independent-particle optics (12 atoms, 6×6×6 k-mesh, 196 bands, k·p interpolation between the k-points): 71 s on 16 vCPUs (AMD EPYC)."]}}